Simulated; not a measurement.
{"fragment": "CoH(PF3)", "formula": "CoPHF3", "face": "CoAl(110)", "about": "Part of a network of reactions for the thermal atomic layer deposition of CoAl on itself. The slab was cut from the crystal at rev-vdW-DF2's lattice (a = 2.839 Å), and is 6.2 Å thick, with its lowest 50% of atoms held and Al and Co outermost. It's the face that NiAl and RhAl have lowest in rev-vdW-DF2, and its surface energy is 5% above that of CoAl's own lowest, (210), at the middle of the film's range of chemical potentials. In rev-vdW-DF2's tests of this slab with Cl, CO and an adatom, a finer k-mesh than the energies' moved an energy of adsorption by up to 0.02 eV (0.8%), a wider cell (where the site was the same) by 0.006 eV (0.3%), and more held layers by 0.04 eV (1.9%), where the percentages are of those energies' mean size. The clean slab has no moment in rev-vdW-DF2, but r²SCAN+rVV10 has a magnetic state that is 41 meV an atom lower, which isn't used.", "method": "Plane-wave PAW DFT. rev-vdW-DF2 made the structures and vibrations, from starts that learned potentials proposed, and r²SCAN+rVV10, optB88-vdW and RPBE are single points on those structures. optB88-vdW is close kin to rev-vdW-DF2, so their agreement shows little, and RPBE has no dispersion, so it binds large fragments too weakly. A star marks what is adsorbed. Each fragment is alone in its cell on a clean face, where a film that grows is crowded and rough. Energies are electronic, with no zero-point energy unless they say so. The slab is Al32Co32, with its lowest 32 atoms held, in a cell of 0.91 nm² by 25 Å, with a dipole correction. Its k-mesh is 2×2 shifted for structures and 3×3 shifted for energies, which are extrapolated from a Gaussian smearing of 0.2 eV. Each energy had a search for lower electronic states. rev-vdW-DF2's also tested for a magnet, and the other methods have spin only where it found one. Free molecules and solids were relaxed in rev-vdW-DF2 too, in cells and meshes of their own, and each method has one cutoff for them and the slab. Atoms count as bonded within 1.22 times the sum of their covalent radii plus 0.1 Å, and hollows of different stacking aren't told apart. Wavenumbers are with the slab held still, so by the reduced mass the stretch of a bond to one of its atoms is too low, by up to about half where that atom is much the lighter.", "search": "The learned potential PET-MAD relaxed 112 starts, which were made by docking it at random sites. It then tried 96 changes to the lowest. Another learned potential relaxed 144 more starts. DFT relaxed 5 of the proposed structures.", "known_errors": ["Against 9 binding energies of H, O and small molecules on Ru, Rh and Ir, derived from measurements, the mean absolute error was 0.33 eV (29% of the mean size) in rev-vdW-DF2, 0.49 (43%) in r²SCAN+rVV10, 0.33 (29%) in optB88-vdW and 0.29 (25%) in RPBE. In rev-vdW-DF2, all of them were too strong. RPBE's error is mostly that of NH₃ and two alkanes, which it binds too weakly or not at all. In rev-vdW-DF2, 7 differences between them of over 0.2 eV (0.61 on average) were 25% off, and 100% had the right sign. So rev-vdW-DF2 missed our pass mark (0.2 eV and 25%, with differences under 50% off and 85% right in sign). Trends between faces are barely tested. No measured case had a halogen, a precursor or a large ligand, or was on Mo or a compound.", "In all 26 whole reactions that were checked against tabulated enthalpies (of metal halides, carbonyls and RuO₄), all four methods put the way from the gaseous precursor to the film too far uphill, by a mean 1.6 to 1.9 eV a molecule (47% to 57% of the mean size). Their spread doesn't show this error, and how it's shared among the steps is unknown.", "A random 75 early fragments were searched again, about three times as hard and from another seed. In rev-vdW-DF2 that found a state over 0.1 eV lower (3% of a mean formation energy) in 6 of them, by at most 0.8 eV. The larger ones among them had had about 50 to 65 starts on PET-MAD, where later ones have 112."], "first_starts_that_became_something_else_on_PET-MAD": {"Co(PF3)* + H*": 18, "CoH(PF2)* + F*": 16, "CoH(PF)* + 2 F*": 4, "Co(PF2)* + F* + H*": 3, "others": 9}, "formation_energy_eV": {"reaction": "Co(solid) + 3 HF(g) + PH3(g) → CoH(PF3)* + 2.5 H2(g)", "rev-vdW-DF2": -2.31, "optB88-vdW": -2.46, "RPBE": -1.4, "range": "1.06 eV, 52% of their mean size (0.15 eV without RPBE)", "signs": "agree"}, "in_rev-vdW-DF2": {"bonded": "Co to 2 Al and 1 Co; P to 1 Co; H to 1 Co", "bonds_to_the_slab_Å": {"Co1–Al(s)": [2.29, 2.37], "Co1–Co(s)": [2.41], "P3–Co(s)": [2.02], "H6–Co(s)": [1.59]}, "own_bonds_Å": {"F2–P3": 1.59, "P3–F4": 1.59, "Co1–F5": 2.13, "P3–F5": 1.69, "Co1–H6": 1.69}, "bader_charge_e": -0.84, "bader_charges_e": {"Co1": -0.28, "F2": -0.8, "P3": 2.09, "F4": -0.8, "F5": -0.79, "H6": -0.26}, "work_function_eV": {"clean": 5.0, "with_it": 4.89}, "d_band_centre_of_the_bonded_atoms_when_clean_eV": -0.72, "moment_of_the_cell_μB": 2.18, "largest_move_of_a_slab_atom_Å": 0.23, "wavenumbers_cm-1": "37 61 71 112 153 194 202 214 235 330 356 365 485 545 786 802 982 1480", "poses_and_their_eV_above_it_on_the_structures_mesh": [["Co to 2 Al and 1 Co; P to 1 Co; H to 1 Co", 0.0], ["Co to 2 Al and 2 Co; H to 1 Co", 0.05], ["Co to 2 Al and 1 Co; P to 1 Co; H to 1 Co", 0.1], ["Co to 2 Al and 1 Co; P to 1 Co; H to 1 Co", 0.11]], "structure_Å": "Co1 0.00 0.00 1.61; F2 -4.14 0.16 2.90; P3 -3.23 -0.77 1.99; F4 -3.31 -2.05 2.94; F5 -1.81 -0.23 2.72; H6 1.48 -0.82 1.52; Al(s) 0.72 1.51 -0.06; Al(s) -0.99 -0.99 -0.21; Co(s) 1.50 -0.88 -0.07; Co(s) -3.44 -0.89 -0.02"}, "doubts": ["Some of these results are doubtful; see the notes after them."], "notes_on_the_results": {"doubts": ["It has a ligand that touches its Co only by another atom than the usual P, which is 3.35 Å away.", "It has a moment, but r²SCAN+rVV10 would make the whole slab a magnet. So that method ran without spin, and its energy includes rev-vdW-DF2's change with spin, of -0.28 eV.", "It had the program's warning on its electronic state: unconfirmed state.", "The solid metal has r²SCAN+rVV10's own change with spin, which is larger than rev-vdW-DF2's. So no energy against it is given in that method where the surface takes rev-vdW-DF2's.", "In DFT 1 of its 5 starts didn't stay whole, and the lowest of those became CoH(PF2)F*, so this minimum may be a high and short-lived one, whose energy is no guide to how strongly the face binds it."]}, "run_times": ["a search for a fragment's poses with the learned potential PET-MAD (70 atoms): 447 s on 16 vCPUs (AMD EPYC).", "relaxations with a learned potential, and not DFT (70 atoms): 21 s on one shared H100.", "rev-vdW-DF2 relaxation of a slab, 6 runs (64 to 70 atoms): 17 to 249 s each on 16 vCPUs (AMD EPYC, Intel Xeon).", "rev-vdW-DF2 single point on a slab, with a search for lower electronic states, 5 runs (64 to 70 atoms): 11 to 1,234 s each on 16 vCPUs (AMD EPYC, Intel Xeon).", "r²SCAN+rVV10 single point on a slab, with a search for lower electronic states, 2 runs (64 to 70 atoms): 66 to 81 s each on 16 vCPUs (AMD EPYC).", "optB88-vdW single point on a slab, with a search for lower electronic states, 2 runs (64 to 70 atoms): 23 to 1,075 s each on 16 vCPUs (AMD EPYC, Intel Xeon).", "RPBE single point on a slab, with a search for lower electronic states, 2 runs (64 to 70 atoms): 18 to 1,141 s each on 16 vCPUs (AMD EPYC, Intel Xeon).", "rev-vdW-DF2 force constants of an adsorbate by finite differences in the DFT code (70 atoms): 486 s on 16 vCPUs (AMD EPYC)."]}